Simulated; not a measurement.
{"formula": "ScRu3B4", "space_group": "Cmcm", "property": "electric field gradients and quadrupole couplings", "method": {"name": "r²SCAN", "program": "dft", "known_error": "In our tests on 74 crystals, 83 quadrupole couplings of various elements lay typically 10% from the measured ones, and within 25% four times in five, though small ones can be far off."}, "notes": ["The gradients are for atoms at rest. Vzz is the tensor's principal value of largest size. A coupling is the size of eQVzz/h, for the isotope's tabulated quadrupole moment Q (Stone, IAEA, INDC(NDS)-0833, 2021). A site's number counts its element's sites in the structure's order."], "caution": "Some of these results are doubtful; see the notes after them.", "values": {"sites": {"Sc": {"Vzz_1e21_V_per_m2": 2.85, "asymmetry": 0.52, "isotope": "45Sc", "quadrupole_coupling_size_MHz": 15.2, "highest_NQR_line_MHz": 3.16}, "Ru1": {"Vzz_1e21_V_per_m2": -6.76, "asymmetry": 0.83, "isotope": "101Ru", "quadrupole_coupling_size_MHz": 75.2, "highest_NQR_line_MHz": 20.4}, "Ru2": {"Vzz_1e21_V_per_m2": -8.29, "asymmetry": 0.72, "isotope": "101Ru", "quadrupole_coupling_size_MHz": 92.2, "highest_NQR_line_MHz": 25.5}, "B1": {"Vzz_1e21_V_per_m2": 0.44, "asymmetry": 0.04, "Vzz_axis": "along b", "isotope": "11B", "quadrupole_coupling_size_MHz": 0.43, "highest_NQR_line_MHz": 0.215}, "B2": {"Vzz_1e21_V_per_m2": -1.07, "asymmetry": 0.07, "Vzz_axis": "along b", "isotope": "11B", "quadrupole_coupling_size_MHz": 1.05, "highest_NQR_line_MHz": 0.525}, "B3": {"Vzz_1e21_V_per_m2": -0.97, "asymmetry": 0.46, "Vzz_axis": "towards a neighbouring Ru", "isotope": "11B", "quadrupole_coupling_size_MHz": 0.952, "highest_NQR_line_MHz": 0.492}}}, "structure": {"cell": {"a": 2.933, "b": 11.729, "c": 9.742}, "sites": [["Sc", "4a", 0, 0, 0], ["Ru", "4c", 0, 0.4891, 0.25], ["Ru", "8f", 0, 0.2986, 0.6083], ["B", "4c", 0, 0.1299, 0.25], ["B", "4c", 0, 0.8513, 0.25], ["B", "8f", 0, 0.3419, 0.1104]], "relaxed_in": "r²SCAN", "starting_structure": "a guess, made by putting other elements into another crystal's structure, and relaxing or resizing it with learned potentials"}, "ground_state": {"method": "r²SCAN", "program": "dft", "energy_above_hull_meV_per_atom": 53, "magnetic_order": "none"}, "notes_on_the_results": {"notes": ["By Löwdin's projections, B1's p orbital along the axis of Vzz holds 0.79 electrons, and the two across it 0.89 each on average; B2's p orbital along the axis of Vzz holds 0.95 electrons, and the two across it 0.75 each on average; B3's p orbital along the axis of Vzz holds 0.94 electrons, and the two across it 0.78 each on average. These counts move charge from anions to cations, so they compare only between sites with like neighbours, and to about 0.03 electron. In our tests an imbalance of under 0.2 electron followed the gradient poorly.", "At Sc, Ru1 and Ru2, a coarser mesh of k-points may change the gradient by up to a quarter, or by 0.04 × 10²¹ V/m² where it is small.", "Where the asymmetry is near 1, Vzz's sign and axis say little."]}, "run_times": {"this_property": ["r²SCAN single point with electric field gradients, 2 runs (16 atoms): 10 s (640 k-points) and 16 s (1,500 k-points) on 16 vCPUs (AMD EPYC).", "r²SCAN single point (16 atoms, 640 k-points): 17 s on 16 vCPUs (AMD EPYC).", "Together these used 11 vCPU-minutes."]}}